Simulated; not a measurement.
{"formula": "LiAlF4", "space_group": "P2_1/c", "property": "orbital make-up of the electronic states", "method": {"name": "r²SCAN, with Löwdin's projections of the states", "program": "our DFT code", "known_error": "In our tests on 61 crystals, our DFT code and VASP agreed within 0.05 eV on a centre and 1 point on a share nine times in ten, but another choice of orbitals often changes a share by 10 to 60% of itself, and typically moves a centre by 0.1 eV, or by 0.3 for an early metal's d and 0.7 for a metal's p."}, "notes": ["Our DFT code projects the states on free atoms' orbitals, made orthogonal by Löwdin's method, and our own script averages over energy, so counts and shares are approximate.", "A shell's centre is the mean energy of the middle 80% of its filled states, over all its element's atoms, and its marks are the means around their 10% and 90% points. Its count includes its share of the bonds, so a formally empty shell has one too.", "What a shell has below the lowest energy that is counted, as in the 2s bands of N, O and F, is left out, so its count can be short.", "Energies are from the valence-band top, and states are counted down to −12 eV. A shell may have gaps between its marks, so its centre is a mean and needn't be a level. Weight in a distant band can pull a mark far out, and the centre too.", "The shares of the highest filled and the lowest empty state are means over any states that are degenerate with them. Those within 0.3 eV can differ, since a flatter band nearby can outweigh that state.", "The remaining notes are on the crystal's structure and ground state.", "The gap of a halide in r²SCAN is typically 25 to 35% too narrow, by our tests."], "caution": "Some of these results are doubtful; see the notes after them.", "structure": {"cell": {"a": 5.353, "b": 4.487, "c": 5.253, "beta": 113.18}, "sites": [["Li", "2a", 0, 0, 0], ["Al", "2d", 0.5, 0, 0.5], ["F", "4e", 0.1822, 0.1761, 0.3734], ["F", "4e", 0.3726, 0.7233, 0.6794]], "relaxed_in": "r²SCAN", "starting_structure": "a calculated one, made by putting other elements into a structure from the Materials Project or the Crystallography Open Database and relaxing it with the learned potential PET-OMat"}, "values": {"filled_shells": {"Al 3p": {"electrons_per_atom": 0.5, "centre_eV": -3.75, "lower_mark_eV": -5.0, "upper_mark_eV": -1.8}, "F 2p": {"electrons_per_atom": 5.7, "centre_eV": -2.08, "lower_mark_eV": -4.5, "upper_mark_eV": -0.5}}, "shares_within_0.3_eV_of_the_valence_band_top_percent": {"F 2p": 99, "the rest": 1}, "shares_within_0.3_eV_of_the_conduction_band_bottom_percent": {"F 2p": 3, "Al 3p": 2, "the rest": 96}, "shares_of_the_highest_filled_state_percent": {"F 2p": 99}, "shares_of_the_lowest_empty_state_percent": {"F 2p": 1, "the rest": 99}}, "ground_state": {"method": "r²SCAN", "program": "our DFT code", "energy_above_hull_meV_per_atom": 10, "magnetic_order": "none"}, "notes_on_the_results": {"notes": ["The rest of the states lies in shells that aren't named, such as most elements' outer s, or in no orbital, as between the atoms. At the conduction-band bottom it is so large that the named shells are a poor description. Most metals' empty p shells aren't projected on, so their neighbours' counts and shares take in part of that weight."]}, "run_times": {"this_property": ["Our DFT code, r²SCAN single point with density of states (12 atoms, 150 k-points, 1,716-point k-mesh for the density of states): 26 s on 16 vCPUs (Intel Xeon)."]}}